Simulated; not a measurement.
{"property": "migration barrier, by several methods", "host": "HfO2", "host_structure": "polar orthorhombic", "defect": "interstitial Au", "charge": -1, "unpaired_electrons": 0, "definition": "The highest point of the lowest path that was found on which the guest can travel without end in at least one direction, counted from the defect's lowest form (a form is a relaxed local minimum), at a fixed charge and spin. As for diffusion in equilibrium, the path needn't pass through that form, though a guest that starts there has to get out of it first. The guest may take a host atom's site while that atom stays beside it (within 3.3 Å for the lowest form, unless the path has a lower one, and about 4.7 Å on the way, or 0.3 Å more in the larger cell). It leaves out the energy to form the defect, and any trapping at others. That path is r²SCAN's, for travel along [0 0 1]. A rough first look in r²SCAN tried the charges +3, +1 and −1. This one was taken as the lowest of those over part of the gap. It needn't be the stable one at a given Fermi level.", "in_every_method": "The structures are r²SCAN's, in fixed supercells on the host's r²SCAN lattice, and the other methods' values are at those. A method shares the doubts of those that it builds on. There is no zero-point, thermal or spin–orbit term, and the two functionals have no added dispersion term. The values are for supercells with no spin polarisation, and a state with opposite moments on two parts of the defect can be lower. A charged cell has a uniform background, and no correction, which would nearly cancel in a barrier.", "check_against_measurements": "The only measured barriers of interstitials in oxides were of H, Li and He in TiO₂, SnO₂ and In₂O₃. The methods agreed far better with each other than with those. The search can miss a lower form or path, which no later method would mend, and a measured barrier can include trapping or be along a harder direction.", "methods": [{"method": "r²SCAN", "program": "dft", "how": "Plane-wave PAW DFT, on the host's r²SCAN lattice, with the supercell fixed and all atoms free. Forms were relaxed from many starts and joined by climbing-image elastic bands, in r²SCAN at 420 eV, in 96 sites with one mean-value k-point. The search then went on from its low forms and hops in 288 sites with the Γ point. In all it took 241 relaxations and 190 bands in r²SCAN. r²SCAN's barrier is from single points on the deciding structures, at 520 eV with one mean-value k-point. Those runs were made earlier, and aren't among the times below.", "known_error": "It missed 5 measured barriers in oxides by 0.42 eV on average (at worst 1.16 too low).", "doubts": ["Some of these results are doubtful; see the notes after them."], "barrier_eV": 1.36, "notes_on_the_results": {"doubts": ["In r²SCAN a form with the displaced host atom further from the guest, or the host further rearranged, lies up to 0.1 eV below the lowest compact form. It isn't the zero here, so the barrier may be too low by that much, or the defect may break up before it travels."]}}, {"method": "HSE06", "program": "dft", "how": "r²SCAN's value, plus the change from r²SCAN to HSE06 in self-consistent single points, in 96 sites at 520 eV with one mean-value k-point.", "known_error": "It missed 5 measured barriers in oxides by 0.44 eV on average (at worst 1.17 too low).", "barrier_eV": 1.3}, {"method": "RPA+ on r²SCAN's orbitals", "program": "dft", "how": "r²SCAN's value, plus the change from r²SCAN to exact exchange with random-phase correlation and a local short-range correction, evaluated once on r²SCAN's orbitals. That is for the whole cell of 96 sites at 500 eV, without the cores' correlation, at the one k-point (½, ½, 0).", "known_error": "It missed 5 measured barriers in oxides by 0.47 eV on average (at worst 1.16 too low). Another k-point moved its change by up to 0.24 eV in a test with a small gap, and by 0.03 or less in four others.", "barrier_eV": 1.36, "each_run_with_its_scf": ["32.5 minutes on 60 vCPUs, with 39 GiB", "67.6 minutes on 60 vCPUs, with 39 GiB"]}, {"method": "RPA+ on HSE06's orbitals", "program": "dft", "how": "HSE06's value, plus the change from HSE06 to exact exchange with random-phase correlation and a local short-range correction, evaluated once on HSE06's orbitals. That is for the whole cell of 96 sites at 500 eV, without the cores' correlation, at the one k-point (½, ½, 0).", "known_error": "It missed 5 measured barriers in oxides by 0.47 eV on average (at worst 1.16 too low). Other k-points moved its change by up to 0.05 eV in five hops in Si and Ge.", "barrier_eV": 1.36, "each_run_with_its_scf": ["79.7 minutes on 60 vCPUs, with 61 GiB", "86.2 minutes on 60 vCPUs, with 61 GiB"]}, {"method": "CCSD(T) embedded in RPA+", "program": "dft", "how": "The value in RPA+ on HSE06's orbitals, plus the change when coupled cluster with singles, doubles and perturbative triples replaces it for a region around the defect, in the same cell and at the same k-point. It keeps about 8 to 11 virtual natural orbitals for each occupied one, with an MP2 correction for more. The rest of the crystal stays in RPA+.", "known_error": "It missed 5 measured barriers in oxides by 0.46 eV on average (at worst 1.13 too low). A larger region or more virtual orbitals moved it by up to 0.03 eV in five simple closed-shell hops.", "why_null": "It wasn't run, since a region of whole shells, with all the nearest neighbours of the atoms that change, would have over about 48 occupied orbitals, the limit that was set for these machines' memory.", "barrier_eV": null}], "structures": {"about": "r²SCAN's places in the smaller cell, in Å, of the atoms near the change, at the minimum and then at the saddle, where like atoms are paired by nearness. The saddle needn't lie beside the minimum, so the arrows needn't show a single hop, and an atom's periodic image may be nearer to the guest than the place that is shown.", "unit_cell_ang": [[5.246, 0.0, 0.0], [0.0, 5.03, 0.0], [0.0, 0.0, 5.059]], "supercell_ang": [[10.493, 0.0, 0.0], [5.246, 10.061, 0.0], [5.246, 0.0, 10.118]], "atoms": ["Au 0.00 0.00 0.00 → -0.77 -0.90 -1.05", "O 2.04 -0.19 -1.26 → 2.03 -0.99 -0.29", "O 0.58 -1.21 2.48 → -1.30 -0.92 1.54", "O -1.97 -0.22 2.26 → -2.26 0.35 3.14", "O 2.28 -1.56 0.73 → 0.98 -0.96 2.45", "Hf 2.96 0.42 0.44 → 2.90 0.72 0.28", "Hf -2.71 -2.00 2.85 → -2.66 -1.76 2.96", "Hf 0.35 -2.41 0.49 → 0.46 -2.00 0.80", "Hf -0.12 0.67 2.83 → -0.18 0.69 2.91", "Hf 2.55 -1.89 -2.30 → 2.49 -1.93 -2.16", "Hf 2.49 -2.00 2.80 → 2.74 -1.93 2.98", "Hf -2.53 0.74 0.36 → -2.55 0.50 0.58", "Hf -2.31 0.69 5.29 → -2.33 0.73 5.27", "O -1.78 -0.25 -2.90 → -1.85 -0.25 -3.07", "O 0.78 -1.04 -3.12 → 0.84 -0.85 -3.03", "O -3.23 -1.01 4.61 → -3.22 -1.07 4.84", "O -1.28 2.10 4.08 → -1.20 2.28 4.14", "O -1.26 -2.95 -0.94 → -1.59 -3.21 -1.04", "O 3.41 -0.22 2.45 → 3.52 -0.29 2.08", "O -3.89 1.68 4.09 → -4.00 1.80 4.10", "O 3.58 -0.40 -3.18 → 3.38 -0.27 -2.89", "Hf 0.06 0.74 -2.48 → 0.00 0.98 -2.45", "O 1.42 -3.69 1.67 → 1.76 -3.31 1.73", "O -0.56 -0.23 4.65 → -0.50 -0.23 4.80", "O -1.18 -3.06 1.64 → -0.83 -3.37 1.45", "O 0.97 2.08 -1.19 → 1.33 1.65 -1.03", "O -1.21 2.11 1.58 → -1.17 1.98 1.51", "O 1.39 -3.36 -1.00 → 1.24 -3.37 -0.82", "O 4.18 -3.06 1.56 → 4.28 -2.97 1.63", "O -4.50 -1.02 2.12 → -4.23 -0.76 1.90", "O 2.07 -1.02 4.76 → 2.10 -1.06 4.80", "O -3.16 -1.02 -0.37 → -3.35 -0.97 -0.55", "O 1.47 1.61 1.48 → 1.45 1.64 1.53", "O -3.82 1.69 1.58 → -3.81 1.77 1.56", "O -1.48 1.99 -0.94 → -1.25 2.06 -1.03", "Hf -2.66 -1.95 -2.23 → -2.82 -2.04 -2.31", "O 4.70 -0.33 -0.38 → 4.61 -0.31 -0.44", "Hf -2.71 3.06 2.82 → -2.66 3.01 2.83", "O 3.97 -2.91 -1.01 → 3.86 -2.97 -0.93", "O 1.30 -3.37 4.14 → 1.36 -3.35 4.14", "Hf 2.93 -4.30 0.27 → 2.90 -4.36 0.34", "O 3.86 2.03 -0.94 → 3.94 2.05 -0.99", "Hf 0.27 -1.95 5.36 → 0.26 -2.02 5.35", "O 1.57 1.70 -3.56 → 1.56 1.78 -3.59", "O -1.34 -2.98 4.12 → -1.27 -2.89 4.04", "O 1.33 1.64 4.06 → 1.31 1.67 4.09", "Hf -5.30 0.70 2.89 → -5.32 0.80 2.81", "Hf 0.16 3.10 0.32 → 0.23 2.98 0.25", "O -1.13 -2.95 -3.50 → -1.15 -2.93 -3.46", "O -3.75 -3.38 1.57 → -3.61 -3.22 1.61"]}, "run_times": ["r²SCAN single point, in the DFT code, 2 runs (97 atoms): 15 to 16 s each on 16 vCPUs (AMD EPYC).", "HSE06 single point, in the DFT code, 2 runs (97 atoms): 99 to 101 s each on 16 vCPUs (AMD EPYC).", "RPA+ single point on r²SCAN's orbitals, in the DFT code, 2 runs (97 atoms): 1,954 to 4,059 s each on 60 vCPUs (AMD EPYC, Intel Xeon).", "RPA+ single point on HSE06's orbitals, in the DFT code, 2 runs (97 atoms): 4,783 to 5,175 s each on 60 vCPUs (Intel Xeon)."]}